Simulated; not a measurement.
{"material": "amorphous Si₅₉Ge₂₄Al₁₇ oxide", "family": "silicate glasses and oxynitrides", "design": {"base": "Si", "second": "Al", "second_percent": 17, "third": "Ge", "third_percent": 24, "fourth": null, "fourth_percent": 0, "nitrogen": 0}, "nominal_atomic_percent": {"Al": 5.83, "Ge": 8.23, "O": 65.69, "Si": 20.24}, "method": "One cell of this glass, which learned potentials quenched from the melt and DFT then relaxed. One cell's values scatter about the glass's. Springs kept the hot anions from pairing. So fast a quench leaves more disorder than a real glass has, and the composition may really crystallise or unmix. VASP then calculated the cells in r²SCAN+rVV10 at one k-point, without spin. A cell counts as relaxed if no force is over 0.15 eV/Å. A learned potential proposes how the ions follow a strain or a field, and directions in which it slides are pinned. That can leave one cell's modulus a fifth too high. The moduli are Voigt's averages, an upper bound. Neighbours are counted within 1.32 times the cation's usual distance to its three nearest anions, and their means are over the cations. The mean bond length averages each kind of bond's median. The formation energy is from the elements' crystals and molecules, whose runs had their own cutoff and k-meshes, with no correction. The electrons' responses are plain r²SCAN's. The spectrum is of independent electrons on a finer mesh, with the empty bands raised by HSE06's shift. Tauc's line is fitted where α is 30,000 to 100,000 per cm, and no gap is given where it ends well below the cells' lowest transitions. The index is at 633 nm, from ε∞ in a finite field, with that spectrum's dispersion.", "check_against_measurements": {"summary": "Against measurements on dense films and bulk glasses of oxides and oxynitrides, this method's mean error, and its root-mean-square error in a change, were: density 1% low and 5% (45 cases); Young's modulus 18% low and 21% (29 cases); index 1% high and 3% (34 cases); dielectric constant κ 3% low and 37% (76 cases); Tauc gap 13% low and 23% (31 cases, and 1 with no value). Over amorphous materials of all sorts, they were 1% high and 2% for 50 bond lengths, and 1% high and 13% for 53 coordination numbers. No formation energy or thermal conductivity was compared.", "properties": {"density": {"bar": "met", "least_change_taken_as_resolved": "12%"}, "Young's modulus": {"bar": "missed, with an error in a change of 21% (23% among films), against a bar of 11% and 64% for predicting no change", "least_change_taken_as_resolved": "26%"}, "refractive index": {"bar": "missed, with an error in a change of 4.1% among films, against a bar of 3.5% and 19% for predicting no change", "least_change_taken_as_resolved": "7%"}, "dielectric constant κ": {"bar": "missed, with an error in a change of 37% (45% among films), against a bar of 15% and 90% for predicting no change", "least_change_taken_as_resolved": "57%"}, "Tauc gap": {"bar": "missed, with an error in a change of 23%, against a bar of 9% and 39% for predicting no change", "least_change_taken_as_resolved": "26%"}, "mean bond length": {"bar": "missed, with an error in a change of 2.7% among films, against a bar of 2% and 22% for predicting no change", "least_change_taken_as_resolved": "4%"}, "mean coordination number": {"bar": "missed, with an error in a change of 13% (15% among films), against a bar of 10% and 69% for predicting no change", "least_change_taken_as_resolved": "17%"}}}, "atoms_in_the_cell": {"Al": 6, "Ge": 8, "O": 65, "Si": 20}, "density_g_per_cm3": 2.557, "youngs_modulus_gpa": 63.461, "mean_coordination": 4.0, "mean_bond_length_angstrom": 1.676, "formation_energy_ev_per_atom": -2.676, "static_dielectric_constant": 4.399, "refractive_index": 1.503, "tauc_gap_ev": 5.875, "bulk_modulus_gpa": 34.292, "shear_modulus_gpa": 26.629, "electronic_dielectric_constant": 2.23, "hse06_gap_between_levels_at_gamma_ev": 5.424, "failures": [], "structure_from_the_learned_potential": {"cubic_cell_side_angstrom": 11.547, "positions_angstrom": {"Al": [[10.83, 11.096, 10.74], [4.756, 1.002, 4.045], [5.954, 10.43, 8.454], [8.256, 10.86, 7.339], [2.094, 10.184, 10.901], [8.835, 8.608, 5.097]], "Ge": [[8.722, 8.934, 9.838], [0.603, 4.93, 1.663], [1.06, 0.324, 8.264], [1.995, 5.957, 4.336], [6.903, 1.735, 8.47], [2.32, 2.498, 0.647], [0.644, 11.429, 1.841], [6.884, 7.868, 0.964]], "O": [[5.796, 0.114, 1.252], [2.559, 8.824, 9.945], [9.398, 11.184, 0.241], [1.808, 5.453, 9.569], [2.346, 9.785, 5.372], [10.228, 9.734, 9.75], [0.976, 6.075, 2.923], [11.251, 3.929, 10.003], [0.354, 5.868, 0.225], [3.0, 8.236, 7.292], [8.127, 4.229, 2.606], [2.98, 7.333, 4.72], [8.233, 1.001, 7.572], [6.601, 10.501, 6.633], [4.901, 9.198, 8.8], [6.596, 5.035, 10.332], [3.144, 4.674, 4.072], [10.077, 6.091, 7.048], [5.575, 7.089, 0.12], [7.615, 2.643, 9.773], [5.876, 5.187, 3.792], [1.8, 0.752, 5.207], [5.803, 0.496, 8.991], [8.102, 11.227, 2.502], [11.304, 10.999, 7.481], [8.789, 4.901, 9.005], [1.257, 1.463, 1.563], [3.963, 1.942, 0.604], [4.383, 0.378, 5.62], [3.33, 10.924, 0.313], [1.047, 11.106, 9.8], [0.727, 5.989, 5.585], [10.0, 7.424, 4.843], [3.782, 0.468, 2.75], [7.689, 10.026, 8.832], [4.033, 6.763, 9.09], [2.639, 0.091, 7.597], [8.08, 8.465, 11.389], [5.88, 4.715, 1.273], [3.894, 4.199, 8.523], [1.8, 2.519, 10.541], [8.979, 1.993, 1.558], [9.339, 9.802, 6.341], [4.803, 9.005, 5.441], [7.274, 8.941, 4.647], [10.617, 0.153, 2.525], [3.306, 2.493, 6.691], [0.571, 10.375, 0.433], [11.508, 8.327, 6.726], [7.44, 6.698, 2.151], [0.577, 1.99, 8.336], [4.777, 4.56, 6.051], [2.073, 4.016, 1.45], [8.768, 4.174, 0.044], [8.665, 7.549, 8.749], [5.989, 11.021, 3.902], [10.915, 6.455, 9.489], [11.438, 10.377, 4.98], [6.353, 9.202, 1.947], [5.926, 2.792, 7.49], [10.684, 4.009, 1.938], [10.895, 1.334, 10.567], [4.986, 2.711, 4.083], [4.019, 5.029, 10.993], [1.556, 10.58, 3.03]], "Si": [[6.837, 5.201, 2.49], [0.343, 5.407, 10.224], [3.051, 0.961, 6.282], [5.502, 5.46, 11.442], [9.166, 3.59, 1.514], [6.596, 10.744, 2.304], [4.702, 4.254, 4.457], [6.083, 9.901, 5.184], [9.28, 0.403, 1.618], [4.174, 0.426, 1.192], [0.294, 2.426, 9.905], [3.582, 8.292, 8.828], [1.424, 10.824, 4.6], [9.596, 6.228, 8.593], [3.408, 5.351, 9.52], [11.022, 6.906, 6.021], [3.276, 8.542, 5.745], [11.041, 9.84, 6.439], [4.494, 3.486, 7.223], [7.956, 4.161, 10.182]]}}, "structure_relaxed_by_dft": {"cubic_cell_side_angstrom": 11.504, "positions_angstrom": {"Al": [[10.818, 11.029, 10.702], [4.761, 1.013, 4.031], [5.932, 10.398, 8.416], [8.238, 10.836, 7.307], [2.104, 10.126, 10.873], [8.8, 8.561, 5.052]], "Ge": [[8.694, 8.9, 9.792], [0.592, 4.937, 1.646], [1.058, 0.317, 8.236], [1.991, 5.93, 4.319], [6.878, 1.74, 8.434], [2.337, 2.515, 0.622], [0.675, 11.392, 1.839], [6.853, 7.835, 0.963]], "O": [[5.808, 0.141, 1.239], [2.57, 8.751, 9.943], [9.397, 11.109, 0.257], [1.784, 5.449, 9.512], [2.302, 9.737, 5.4], [10.209, 9.685, 9.699], [0.966, 6.079, 2.911], [11.201, 3.922, 9.987], [0.34, 5.888, 0.215], [2.986, 8.171, 7.282], [8.093, 4.198, 2.624], [2.978, 7.309, 4.692], [8.218, 1.019, 7.539], [6.581, 10.477, 6.611], [4.893, 9.156, 8.764], [6.538, 5.022, 10.304], [3.136, 4.645, 4.041], [10.008, 6.048, 6.992], [5.516, 7.068, 0.148], [7.568, 2.626, 9.765], [5.863, 5.201, 3.811], [1.777, 0.744, 5.201], [5.76, 0.508, 8.945], [8.099, 11.176, 2.51], [11.251, 10.966, 7.447], [8.725, 4.88, 8.967], [1.287, 1.468, 1.542], [3.987, 1.969, 0.577], [4.37, 0.366, 5.592], [3.339, 10.903, 0.299], [1.063, 11.033, 9.761], [0.739, 5.951, 5.582], [9.989, 7.405, 4.791], [3.785, 0.506, 2.729], [7.665, 10.013, 8.805], [4.049, 6.706, 9.066], [2.646, 0.085, 7.583], [8.066, 8.404, 11.348], [5.845, 4.699, 1.297], [3.87, 4.141, 8.53], [1.81, 2.517, 10.474], [8.942, 1.982, 1.535], [9.289, 9.747, 6.318], [4.771, 8.991, 5.429], [7.238, 8.913, 4.623], [10.611, 0.185, 2.526], [3.291, 2.485, 6.655], [0.592, 10.321, 0.44], [11.457, 8.279, 6.722], [7.43, 6.673, 2.147], [0.567, 1.985, 8.292], [4.73, 4.581, 6.053], [2.065, 4.028, 1.429], [8.717, 4.185, 0.058], [8.602, 7.532, 8.682], [5.971, 10.999, 3.883], [10.843, 6.445, 9.431], [11.371, 10.32, 4.95], [6.317, 9.179, 1.931], [5.916, 2.798, 7.435], [10.648, 3.994, 1.921], [10.873, 1.308, 10.527], [5.002, 2.717, 4.097], [3.964, 4.997, 10.988], [1.583, 10.531, 3.029]], "Si": [[6.817, 5.184, 2.504], [0.321, 5.412, 10.175], [3.039, 0.949, 6.259], [5.451, 5.439, 11.425], [9.126, 3.579, 1.514], [6.589, 10.716, 2.296], [4.69, 4.259, 4.458], [6.053, 9.879, 5.166], [9.268, 0.4, 1.621], [4.187, 0.452, 1.172], [0.292, 2.423, 9.861], [3.585, 8.234, 8.81], [1.401, 10.771, 4.596], [9.523, 6.203, 8.533], [3.383, 5.313, 9.5], [10.978, 6.864, 5.99], [3.257, 8.502, 5.74], [10.989, 9.789, 6.42], [4.47, 3.477, 7.206], [7.901, 4.152, 10.157]]}}, "run_times": ["melt and quench on the learned potential PET-MAD-S 1.6 (with VASP's single points, to correct its pressure), 6 runs (97 to 99 atoms): 3,334 to 6,140 s each on 4 vCPUs (Intel Xeon).", "r²SCAN+rVV10 relaxation in VASP, 6 runs (97 to 99 atoms): 434 to 1,118 s each on 16 vCPUs (AMD EPYC, Intel Xeon).", "r²SCAN response to a field in VASP, 4 runs (99 atoms): 1,416 to 2,060 s each on 16 vCPUs (AMD EPYC, Intel Xeon).", "r²SCAN response to a field in VASP (again, by damped steps, as the Born charges had missed their sum rule), 4 runs (99 atoms): 1,408 to 2,611 s each on 16 vCPUs (AMD EPYC, Intel Xeon).", "r²SCAN+rVV10 force constants in VASP, 4 runs (99 atoms): 953 to 1,674 s each on 16 vCPUs (AMD EPYC, Intel Xeon).", "r²SCAN+rVV10 elastic constants in VASP, 6 runs (97 to 99 atoms): 1,324 to 3,629 s each on 16 vCPUs (AMD EPYC, Intel Xeon).", "HSE06 levels in VASP, 4 runs (99 atoms): 147 to 240 s each on 16 vCPUs (AMD EPYC, Intel Xeon).", "r²SCAN optical spectrum in VASP, 4 runs (99 atoms): 537 to 748 s each on 16 vCPUs (AMD EPYC, Intel Xeon)."]}